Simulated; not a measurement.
{"formula": "SrAgAu2Ge", "space_group": "Imm2", "property": "orbital make-up of the electronic states", "method": {"name": "r²SCAN, with Löwdin's projections of the states", "program": "our DFT code", "known_error": "In our tests on 61 crystals, our DFT code and VASP agreed within 0.05 eV on a centre and 1 point on a share nine times in ten, but another choice of orbitals often changes a share by 10 to 60% of itself, and typically moves a centre by 0.1 eV, or by 0.3 for an early metal's d and 0.7 for a metal's p."}, "notes": ["Our DFT code projects the states on free atoms' orbitals, made orthogonal by Löwdin's method, and our own script averages over energy, so counts and shares are approximate.", "A shell's centre is the mean energy of the middle 80% of its filled states, over all its element's atoms, and its marks are the means around their 10% and 90% points. Its count includes its share of the bonds, so a formally empty shell has one too.", "Energies are from the Fermi level, and states are counted down to −12 eV, or −17 for Ge 4s and Ge 4p. A shell may have gaps between its marks, so its centre is a mean and needn't be a level. Weight in a distant band can pull a mark far out, and the centre too.", "Densities of states are of both spins, and are converged to about 5%, except beside narrow peaks and in dips. Those at the Fermi level are averaged over about 0.1 eV, so beside a steep edge they take in its tail.", "The rest of the states lies in shells that aren't named, such as most elements' outer s, or in no orbital, as between the atoms. Most metals' empty p shells aren't projected on, so their neighbours' counts and shares take in part of that weight.", "The empty d shell of Sr is projected on for the shares, and not for the counts.", "The d shell of Sr is wide enough to take in part of the neighbours' states, so its weight at the Fermi level can be too high.", "These states are calculated without spin–orbit coupling, which would split Au 5d."], "values": {"filled_shells": {"Ag 4d": {"electrons_per_atom": 9.8, "centre_eV": -4.94, "lower_mark_eV": -5.9, "upper_mark_eV": -3.6}, "Au 5d": {"electrons_per_atom": 9.7, "centre_eV": -4.6, "lower_mark_eV": -5.8, "upper_mark_eV": -3.2}, "Ge 4s": {"electrons_per_atom": 1.6, "centre_eV": -8.78, "lower_mark_eV": -10.2, "upper_mark_eV": -2.0}, "Ge 4p": {"electrons_per_atom": 3.4, "centre_eV": -3.09, "lower_mark_eV": -6.1, "upper_mark_eV": -0.4}}, "states_at_the_fermi_level_per_eV_per_atom": 0.4, "mean_states_per_eV_per_atom_in_ranges_from_the_fermi_level": {"−1.5 to 0 eV": 0.39, "−0.3 to 0 eV": 0.44, "0 to 0.3 eV": 0.36, "0 to 1.5 eV": 0.33}, "shares_at_the_fermi_level_percent": {"Ge 4p": 38, "Sr 4d": 19, "Au 5d": 11, "Ag 4d": 4, "Ge 4s": 3, "the rest": 26}, "states_at_the_fermi_level_per_eV_per_atom_of_its_element": {"Sr 4d": 0.38, "Ag 4d": 0.07, "Au 5d": 0.11, "Ge 4s": 0.055, "Ge 4p": 0.75}}, "structure": {"cell": {"a": 4.531, "b": 4.604, "c": 10.653}, "sites": [["Sr", "2a", 0, 0, 0], ["Ag", "2b", 0, 0.5, 0.2546], ["Au", "2a", 0, 0, 0.5996], ["Au", "2b", 0, 0.5, 0.7573], ["Ge", "2a", 0, 0, 0.3654]], "relaxed_in": "r²SCAN", "starting_structure": "a calculated one from the Alexandria database"}, "ground_state": {"method": "r²SCAN", "program": "our DFT code", "energy_above_hull_meV_per_atom": 46, "magnetic_order": "none"}, "notes_on_the_results": {"notes": ["Within 1.5 eV of the Fermi level the density of states, per eV and atom and averaged over about 0.1 eV, is highest (0.54) at −0.65 eV. Within 1.5 eV of the Fermi level it is lowest (0.24) at −1.20 eV."]}, "run_times": {"this_property": ["Our DFT code, r²SCAN single point with density of states, 2 runs (5 atoms, 9×9×9 k-mesh, 16×16×16 k-mesh for the density of states): 33 to 41 s each on 16 vCPUs (AMD EPYC).", "Of these, the runs added for the analysis of the shells (methods run: r²SCAN) used 11 vCPU-minutes.", "Of these, the runs added for the analysis of the Fermi level (methods run: r²SCAN) used 8.8 vCPU-minutes.", "A calculation may also rest on runs that weren't added for it."]}}